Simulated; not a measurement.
{"formula": "Ba2CaBi2", "space_group": "Cmc2_1", "property": "point defect", "of": {"defect": "Ba on Ca's site"}, "method": {"name": "DD-RSH-CAM supercell at one k-point, with the atoms held where r²SCAN+rVV10 left them after a search in PBEsol, and corrected for its size", "program": "VASP 6.6.1, with our DFT code for the band gap and the permittivities, and pydefect 0.10.1 for the correction"}, "notes": ["Charges from +2 to −2 were calculated, in a supercell of 50 atoms whose images lie 13.2 Å apart. There, at one mean-value k-point, away from Γ, VASP relaxed 15 defect structures with PBEsol, and then, with r²SCAN+rVV10, the best at each charge that the defect held. A relaxation stops, often at its first step in the second functional, once it is predicted to gain under 4 meV more in the first or 8 meV in the second, and that gain is counted. One that runs out of steps may have up to 50 meV left. The size correction (after Kumagai and Oba) uses a static permittivity of 14.4 to 15.3 by axis.", "An electron that might trap itself beside it wasn't sought. Only the nearest neighbours are listed, so longer bonds may be left out.", "The remaining notes are on the crystal's structure and ground state.", "Without spin–orbit coupling, the gap in r²SCAN+rVV10 of a compound of Pb, Bi or Po can be far wider than the real one, as it is in PbTe and Bi₂Te₃.", "With spin–orbit coupling a gap in r²SCAN+rVV10 is usually too narrow, so it needn't be nearer the real one than the gap without."], "structure": {"cell": {"a": 5.169, "b": 19.292, "c": 8.694}, "sites": [["Ba", "4a", 0, 0.0361, 0], ["Ba", "4a", 0, 0.2018, 0.3338], ["Ca", "4a", 0, 0.404, 0.1521], ["Bi", "4a", 0, 0.1762, 0.7428], ["Bi", "4a", 0, 0.438, 0.7903]], "relaxed_in": "r²SCAN+rVV10", "starting_structure": "a calculated one from the Alexandria database"}, "values": {"host_band_gap_eV": 1.47, "stable_charges": [0], "transition_levels": []}, "ground_state": {"method": "r²SCAN+rVV10", "program": "our DFT code", "energy_above_hull_meV_per_atom": 1, "magnetic_order": "none"}, "notes_on_the_results": {"notes": ["VASP then ran DD-RSH-CAM on one of the defect's structures and on the perfect cell, with the atoms held. Those are the states that were stable in r²SCAN or might become so, and the hybrid hasn't tested any other charge. The valence-band top is the perfect cell's highest level, moved by r²SCAN's step from its k-point to the true top, and the gap of 1.5 eV is DD-RSH-CAM's by our DFT code. These values leave out spin–orbit coupling, which narrows the ground state's gap by 0.37 eV. DD-RSH-CAM's share of exact exchange falls from 100% at short range to 12% at long range, which is the inverse of the crystal's electronic permittivity, and is half way between at 0.4 Å.", "The defect is neutral at every Fermi level, with no level found in the gap. No positive state was found to be stable in the gap. No negative state was found to be stable in the gap.", "Counting from the valence-band top, the study from r²SCAN+rVV10's energies, in HSE06's gap of 1.4 eV, has no level in the gap.", "At a charge of 0, it has 4 Bi at 3.32 to 3.43 Å and 2 Ba at 3.92 Å, where Ca had 4 Bi at 3.11 to 3.28 Å and 2 Ba at 3.86 Å."], "on_the_method": {"known_error": "This sort of defect wasn't checked systematically, but donors' levels deeper than 0.1 eV were 0.4 eV from measured ones on average, and anion vacancies' 0.2 eV."}}, "run_times": {"this_property": ["Our DFT code, r²SCAN DFPT permittivity and Born charges with their ground state (10 atoms, 48 k-points, 324-point k-mesh for the density and further k-points of its own for the field's response): 1.9 min on 16 vCPUs (AMD EPYC).", "Our DFT code, RPA@r²SCAN dielectric matrix at one q-point with its ground state (10 atoms, 3 k-points, 1,808 empty bands, 150 eV screening cutoff): 2.0 min on 16 vCPUs (Intel Xeon).", "Our DFT code, DD-RSH-CAM single point (10 atoms, 48 k-points): 3.6 min on 32 vCPUs (Intel Xeon).", "Our DFT code, DD-RSH-CAM's screened stand-in single point with band energies (10 atoms, 48 k-points, bands at 1 k-point): 2.0 min on 32 vCPUs (Intel Xeon).", "Our DFT code, r²SCAN single point, 2 runs (10 atoms): 14 s (24 k-points) and 33 s (120 k-points) on 4 vCPUs (AMD EPYC).", "Our DFT code, r²SCAN single point with band energies, 2 runs (10 atoms, 24 k-points): 16 s (bands at 8 k-points) and 36 s (bands at 49 k-points) on 4 vCPUs (AMD EPYC).", "Our DFT code, HSE06 single point with band energies (10 atoms, 48 k-points, bands at 1 k-point): 1.8 min on 32 vCPUs (AMD EPYC).", "Our DFT code, r²SCAN single point with band energies (10 atoms, 48 k-points, bands at 4 k-points): 19 s on 4 vCPUs (AMD EPYC).", "Our DFT code, r²SCAN DFPT Γ-point phonons, permittivity and Born charges with their ground state (10 atoms, 48 k-points, 324-point k-mesh for the density and further k-points of its own for the field's response): 2.6 min on 16 vCPUs (AMD EPYC).", "pydefect, finite-size charge corrections, 13 runs: 2 s each on 4 vCPUs (AMD EPYC), summing to 26 s.", "Its runs, timed or not, include those on the perfect crystal, and the semilocal search for the defect's structures."]}}